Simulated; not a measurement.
{"formula": "Ba(N3)2", "space_group": "P2_1/m", "property": "relaxed structure and ground state", "method": {"name": "revPBE", "program": "dft", "in_general": "The crystal is relaxed with density functional theory in a plane-wave PAW code, using revPBE, a GGA functional, with spin. DFT starts from a learned potential's guess (PET-MAD or PET-OMat) where that lies near the starting structure, and from the starting structure too where the guess goes far. A few collinear magnetic orders are tried wherever a moment survives, and the relaxation keeps the starting symmetry unless such an order lowers it. All this is at 0 K, for perfectly ordered crystals, without zero-point energy, spin–orbit coupling, a Hubbard U or long-range dispersion forces."}, "values": {"volume_Å3_per_atom": 17.84, "density_g_per_cm3": 2.94, "formation_energy_eV_per_atom": -0.038, "band_gap_eV": 3.88, "least_direct_gap_eV": 3.88, "magnetic_order": "none"}, "structure": {"cell": {"a": 5.597, "b": 4.494, "c": 10.046, "beta": 98.73}, "sites": [["Ba", "2e", 0.1765, 0.25, 0.2223], ["N", "2e", 0.139, 0.25, 0.9008], ["N", "2e", 0.3459, 0.25, 0.8855], ["N", "2e", 0.5515, 0.25, 0.8723], ["N", "2e", 0.7177, 0.25, 0.3463], ["N", "2e", 0.7469, 0.25, 0.4656], ["N", "2e", 0.7756, 0.25, 0.5853]], "relaxed_in": "revPBE", "starting_structure": "a measured one from the Crystallography Open Database", "before_relaxation": {"space_group": "P2_1/m", "cell": {"a": 5.448, "b": 4.399, "c": 9.613, "beta": 99.64}, "sites": [["Ba", "2e", 0.1712, 0.25, 0.2179], ["N", "2e", 0.1389, 0.25, 0.9044], ["N", "2e", 0.3509, 0.25, 0.8921], ["N", "2e", 0.562, 0.25, 0.8822], ["N", "2e", 0.7114, 0.25, 0.3358], ["N", "2e", 0.7412, 0.25, 0.4589], ["N", "2e", 0.7743, 0.25, 0.5831]]}}, "measured": ["Measured at an unlisted temperature: a = 5.448 Å, b = 4.399 Å, c = 9.613 Å and β = 99.64° (Reckeweg and Simon, Zeitschrift für Naturforschung B 58, 1097, 2003; COD 7222769). The relaxed volume is 10.0% larger. In the measured cell, the relaxed fractional coordinates put every atom within 0.11 Å of its measured place."], "notes_on_the_results": {"notes": ["Relaxed Ba(N₃)₂: space group P2_1/m, 14 atoms in the primitive cell, 17.84 Å³ per atom, 2.94 g/cm³", "Neighbours: Ba has 9 N at 2.95 to 3.20 Å [5 more N at 3.65 to 3.72 Å]. N1 has 1 N at 1.19 Å and 3 Ba (2 at 3.01 and 1 at 3.20 Å). N2 and N5 have 2 N at 1.18 to 1.19 Å (179 to 180° apart). N3, N4 and N6 have 1 N at 1.18 to 1.19 Å and 2 Ba at 2.95 to 3.10 Å.", "Formation energy: −0.038 eV per atom, from bcc Ba (space group Im-3m) and N₂ molecules.", "Magnetism: no moments survive from a start with parallel spins.", "Band gap (revPBE): 3.88 eV, direct, at Γ."]}, "run_times": {"this_calculation": ["revPBE single point, 2 runs (14 atoms): 9 s (168 k-points) and 16 s (48 k-points, spin-polarised) on 4 vCPUs (Intel Xeon).", "revPBE relaxation (14 atoms, 48 k-points, 11 steps): 53 s on 4 vCPUs (Intel Xeon).", "revPBE single point with band energies, 2 runs (14 atoms, 50 k-points): 6 s (bands at 5 k-points) and 9 s (bands at 91 k-points) on 4 vCPUs.", "Together these used 6.2 vCPU-minutes."]}}